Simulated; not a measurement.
{"formula": "ScAl3", "space_group": "Pm-3m", "property": "surface energy and work function", "of": {"face": "(1 1 0)", "terminations": ["ScAl, with 2 Al at 1.44 Å beneath it as cut", "2 Al, with ScAl at 1.45 Å beneath it as cut"]}, "method": {"name": "r²SCAN on a slab", "program": "dft", "known_error": "In our r²SCAN tests, work functions were 0.2 eV too low on average and up to 0.7 (37 faces of 16 crystals), and five elements' mean surface energies within 21% of measurement; compounds' are untested."}, "notes": ["The surface stress is rough: in our test on one face of a metal, it went from 0.8 to 1.9 N/m with the mesh and the thickness.", "The cut breaks 25.4 Al–Al (2.89 Å) and 25.4 Sc–Al (2.89 Å) bonds per nm², for the two new faces together.", "The slab's two sides differ, so its energy and stress are their means, and any pair of numbers is in the order of the terminations.", "The slab is bare and stoichiometric. A learned potential (PET-OMat) chose its cut and starting positions, from which r²SCAN relaxed it, with its middle held. A reconstruction may have been missed, and no other thickness was tried."], "caution": "The crystal's structure or ground state is in some doubt; see the notes after the results.", "structure": {"cell": {"a": 4.086}, "sites": [["Sc", "1a", 0, 0, 0], ["Al", "3c", 0, 0.5, 0.5]], "relaxed_in": "r²SCAN", "starting_structure": "a calculated one from the Materials Project", "slab": {"atoms": 20, "thickness_A": 14.4, "surface_cell": {"a": 4.09, "b": 5.78, "gamma": 90.0}}}, "values": {"mean_surface_energy_J_per_m2": 1.58, "work_function_eV": [3.64, 4.09], "mean_tensile_surface_stress_averaged_over_directions_N_per_m": 1.4, "outer_atoms_move_out_from_slab_middle_A": [{"Sc": 0.01, "Al": 0.02}, {"Al": -0.06}]}, "ground_state": {"method": "r²SCAN", "program": "dft", "energy_above_hull_meV_per_atom": 0, "magnetic_order": "none"}, "notes_on_the_results": {"notes": ["Another cut of this face gives 1.56 J/m².", "The remaining notes are on the crystal's structure and ground state.", "Learned potentials relaxed some other structures of this formula and put them higher, and DFT didn't calculate them, so one may still be lower."]}, "run_times": {"this_property": ["The learned potential PET-OMat, first guess at the structure, which DFT may not use (4 atoms): 15 s on 4 vCPUs (AMD EPYC).", "The learned potential PET-OMat, screening and relaxations of candidate slabs, 3 runs (at most 112 atoms): from 21 s (1 face) to 61 s (8 faces) on 16 vCPUs, summing to 1.7 min.", "r²SCAN relaxation in a fixed cell, 4 runs (cell with vacuum): from 8 s (28 atoms, 49 k-points, 4 steps) to 25 s (40 atoms, 35 k-points, 6 steps) on 16 vCPUs (AMD EPYC), summing to 54 s.", "r²SCAN single point, 3 runs (cell with vacuum): from 10 s (28 atoms, 100 k-points) to 27 s (40 atoms, 70 k-points) on 16 vCPUs (AMD EPYC), summing to 51 s.", "r²SCAN single point, 5 runs: from 11 s (4 atoms, 3,136 k-points) to 34 s (8 atoms, 1,610 k-points) on 4 vCPUs, summing to 1.9 min.", "Together these used 64 vCPU-minutes.", "These runs were for 4 cuts of its faces together."]}}